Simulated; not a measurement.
{"formula": "CrFe2Ni5", "space_group": "I4/mmm", "property": "magnetic ground state among collinear orders", "method": {"name": "r²SCAN", "program": "dft", "known_error": "On metals of V to Ni other than oxides and halides in our tests, it told rightly whether a magnet has a net moment or is an antiferromagnet in 82 of 96, made strong magnets' net moments 14% too large on average, and gave moments to 13 of 22 that have no magnetic order. Its competing phases and elements may have used any of our builds. Put on one zero, their energies agreed within 0.13 meV per atom in nine of ten, but about one magnetic run in fifty ended in another state."}, "notes": ["The moments are spins alone, and a site's is that within a sphere whose radius is about 0.4 of its atom's shortest bond.", "A label such as Ni1 counts that element's sites, in the structure's order.", "Moments that are too large can reverse the polarisation's sign, as they do in iron.", "r²SCAN puts the magnetic metals Cr, Fe and Co too low in energy beside many of their compounds, so one that has been made can seem unstable, most of all where that element is among its competing phases.", "In our tests r²SCAN made most magnetic metals' net moments too large, a few by over half. A weak moment can be several times too large, and even a large one may not be real."], "caution": "Some of these results are doubtful; see the notes after them.", "values": {"magnetic_order": "ferrimagnetic", "kind_of_order_is_decided_in_this_method": true, "net_moment_μB_per_formula_unit": 5.54, "magnetisation_T": 0.72, "site_moments_μB": {"Cr": -2.82, "Fe": 3.05, "Ni1": 0.9, "Ni2": 0.51}, "spin_polarisation_at_fermi_level_percent": -77, "list_of_orders": [{"order": "the ground state's order (spins opposed in all of the Cr–Fe pairs at 2.51 Å and none of the Fe–Fe pairs at 3.55 Å)", "energy_meV_per_magnetic_atom": -76}, {"order": "spins opposed in all of the Cr–Fe pairs at 2.51 Å and 1/3 of the Fe–Fe pairs at 3.55 Å", "energy_meV_per_magnetic_atom": -10.3}, {"order": "parallel spins", "energy_meV_per_magnetic_atom": 0}]}, "structure": {"cell": {"a": 5.014, "c": 7.103}, "sites": [["Cr", "2a", 0, 0, 0], ["Fe", "4c", 0, 0.5, 0], ["Ni", "2b", 0, 0, 0.5], ["Ni", "8f", 0.25, 0.25, 0.25]], "relaxed_in": "r²SCAN", "starting_structure": "a calculated one from the Alexandria database"}, "ground_state": {"method": "r²SCAN", "program": "dft", "energy_above_hull_meV_per_atom": 74}, "notes_on_the_results": {"notes": ["By their coarse meshes of k-points, the list's energies can be several meV off.", "The polarisation is averaged over about 0.1 eV, and is negative since it favours the minority spin.", "Spins are opposed in all of the Cr–Fe pairs at 2.51 Å and in none of the Fe–Ni1 pairs at 2.51 Å.", "This is the lowest state found from 16 collinear starts. The list's distances and energies, per Cr or Fe or Ni atom, are from rougher runs with fewer k-points, on one structure close to the final one. With the two compared states relaxed and with the full k-points, this state lies 68 meV per Cr or Fe or Ni atom below parallel spins. The list leaves out further states, from +41 up."]}}